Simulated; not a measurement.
{"formula": "Hf6CoSi2", "space_group": "P-62m", "property": "orbital make-up of the electronic states", "method": {"name": "r²SCAN, with Löwdin's projections of the states", "program": "our DFT code", "known_error": "In our tests on 61 crystals, our DFT code and VASP agreed within 0.05 eV on a centre and 1 point on a share nine times in ten, but another choice of orbitals often changes a share by 10 to 60% of itself, and typically moves a centre by 0.1 eV, or by 0.3 for an early metal's d and 0.7 for a metal's p."}, "notes": ["Our DFT code projects the states on free atoms' orbitals, made orthogonal by Löwdin's method, and our own script averages over energy, so counts and shares are approximate.", "A shell's centre is the mean energy of the middle 80% of its filled states, over all its element's atoms, and its marks are the means around their 10% and 90% points. Its count includes its share of the bonds, so a formally empty shell has one too.", "Energies are from the Fermi level, and states are counted down to −12 eV, or −17 for Hf 5d and Si 3p. A shell may have gaps between its marks, so its centre is a mean and needn't be a level. Weight in a distant band can pull a mark far out, and the centre too.", "Densities of states are of both spins, and are converged to about 5%, except beside narrow peaks and in dips. Those at the Fermi level are averaged over about 0.1 eV, so beside a steep edge they take in its tail.", "The rest of the states lies in shells that aren't named, such as most elements' outer s, or in no orbital, as between the atoms. Most metals' empty p shells aren't projected on, so their neighbours' counts and shares take in part of that weight.", "These states are calculated without spin–orbit coupling, which would split Hf 5d.", "The remaining notes are on the crystal's structure and ground state.", "r²SCAN puts the magnetic metals Cr, Fe and Co too low in energy beside many of their compounds, so one that has been made can seem unstable, most of all where that element is among its competing phases."], "structure": {"cell": {"a": 7.489, "c": 3.412}, "sites": [["Hf", "3f", 0.4081, 0, 0], ["Hf", "3g", 0.7494, 0, 0.5], ["Co", "1a", 0, 0, 0], ["Si", "2d", "1/3", "2/3", 0.5]], "relaxed_in": "r²SCAN", "starting_structure": "a calculated one from the Alexandria database"}, "values": {"filled_shells": {"Hf 5d": {"electrons_per_atom": 3.1, "centre_eV": -1.84, "lower_mark_eV": -4.8, "upper_mark_eV": -0.3}, "Co 3d": {"electrons_per_atom": 7.9, "centre_eV": -2.08, "lower_mark_eV": -3.0, "upper_mark_eV": -0.8}, "Si 3p": {"electrons_per_atom": 3.0, "centre_eV": -2.9, "lower_mark_eV": -5.0, "upper_mark_eV": -1.0}}, "states_at_the_fermi_level_per_eV_per_atom": 0.84, "mean_states_per_eV_per_atom_in_ranges_from_the_fermi_level": {"−1.5 to 0 eV": 0.95, "−0.3 to 0 eV": 1.1, "0 to 0.3 eV": 0.66, "0 to 1.5 eV": 0.54}, "shares_at_the_fermi_level_percent": {"Hf 5d": 71, "Co 3d": 11, "Si 3p": 6, "the rest": 12}, "states_at_the_fermi_level_per_eV_per_atom_of_its_element": {"Hf 5d": 0.9, "Co 3d": 0.83, "Si 3p": 0.23}}, "ground_state": {"method": "r²SCAN", "program": "our DFT code", "energy_above_hull_meV_per_atom": 87, "magnetic_order": "none"}, "notes_on_the_results": {"notes": ["Within 1.5 eV of the Fermi level the density of states, per eV and atom and averaged over about 0.1 eV, is highest (1.18) at −0.25 eV. It stays above half of that from −1.43 to +0.38 eV. Within 1.5 eV of the Fermi level it is lowest (0.41) at the lower end of that range."]}, "run_times": {"this_property": ["Our DFT code, r²SCAN single point with density of states (9 atoms, 360 k-points, 1,900-point k-mesh for the density of states): 3.2 min on 4 vCPUs (Intel Xeon)."]}}